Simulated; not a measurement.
{"formula": "LuTaO4", "space_group": "P2/c", "property": "point defect", "of": {"defect": "interstitial Ta"}, "method": {"name": "r²SCAN supercell at one k-point, searched from several starting structures in PBEsol, relaxed in VASP, given its energies by single points in our DFT code, corrected for its size, and set against HSE06's band edges", "program": "VASP 6.6.1 for the supercells' structures, with our DFT code for their energies, our DFT code for the band edges and the permittivity, and pydefect 0.10.1 for the correction", "known_error": "This sort of defect wasn't checked systematically, but donors' levels deeper than 0.1 eV were 0.4 eV from measured ones on average, and anion vacancies' 0.6 eV; formation energies were 0.5 eV off for Schottky and Frenkel pairs, nearly all in halides, and a like calculation of neutral oxygen vacancies was 0.8 eV off. All those tests but the oxygen vacancies' had VASP's energies for the supercells, and not our DFT code's. The cells weren't relaxed again in our DFT code, which would usually change the energies only slightly. A capture's relaxation and emission peak are more sensitive to that."}, "notes": ["Charges from +5 to −1 were calculated, in a supercell of 96 atoms whose images lie 10.9 Å apart. There, at one mean-value k-point, away from Γ, VASP relaxed 18 defect structures with PBEsol, and then, with r²SCAN, the best at each charge that the defect held. A relaxation stops, often at its first step in the second functional, once it is predicted to gain under 4 meV more in the first or 8 meV in the second, and that gain is counted. One that runs out of steps may have up to 50 meV left. The size correction (after Kumagai and Oba) uses a static permittivity of 14 to 26 by axis.", "The remaining notes are on the crystal's structure and ground state.", "In a wide-gap oxide of Ti, V, Nb, Ta, Mo or W, the gap in r²SCAN is typically 0 to 15% below the measured edge of absorption, by our tests.", "With spin–orbit coupling a gap in r²SCAN is usually too narrow, so it needn't be nearer the real one than the gap without."], "caution": "Some of these results are doubtful; see the notes after them.", "values": {"host_band_gap_eV": 5.75, "stable_charges": [5, 4, 3, 2, 1, 0, -1], "transition_levels": [{"charges": "+5/+4", "above_valence_band_eV": 3.12, "below_conduction_band_eV": 2.63}, {"charges": "+4/+3", "above_valence_band_eV": 3.19, "below_conduction_band_eV": 2.57}, {"charges": "+3/+2", "above_valence_band_eV": 3.63, "below_conduction_band_eV": 2.13}, {"charges": "+2/+1", "above_valence_band_eV": 3.76, "below_conduction_band_eV": 2.0}, {"charges": "+1/0", "above_valence_band_eV": 4.38, "below_conduction_band_eV": 1.37}, {"charges": "0/-1", "above_valence_band_eV": 4.69, "below_conduction_band_eV": 1.07}], "formation_energy_with_fermi_level_at_valence_band_top_eV": {"+5": -13.27, "+4": -10.14, "+3": -6.96, "+2": -3.33, "+1": 0.43, "0": 4.81, "-1": 9.5}, "formation_energy_with_fermi_level_in_mid_gap_eV": 1.12, "growth_for_these_energies": {"favours_the_defect": "most", "chemical_potentials_from_elements_at_0_K_eV": {"Ta": 0.0}, "in_equilibrium_with": ["elemental Ta"]}, "opposite_growth": {"chemical_potentials_from_elements_at_0_K_eV": {"Ta": -8.75}, "in_equilibrium_with": ["O₂ gas at 1000 K and 1 bar", "solid Lu₂O₃ from the Materials Project"], "adds_to_formation_energy_eV": 8.75}, "unpaired_electrons": {"+5": 0, "+4": 1, "+3": 0, "+2": 1, "+1": 0, "0": 1, "-1": 0}, "capture_of_a_carrier": {"charge_before": 4, "captures": "hole", "zero_phonon_line_eV": 3.12, "relaxation_energy_eV": 1.28, "mean_phonon_energy_meV": 57, "huang_rhys_factor": 22.4, "classical_barrier_to_nonradiative_capture_eV": 0.67, "emission_peak_if_radiative_eV": 1.84, "emission_width_at_300_K_eV": 0.71}}, "structure": {"cell": {"a": 5.054, "b": 5.426, "c": 5.232, "beta": 96.04}, "sites": [["Lu", "2e", 0, 0.231, 0.25], ["Ta", "2f", 0.5, 0.6968, 0.25], ["O", "4g", 0.2476, 0.0832, 0.595], ["O", "4g", 0.2669, 0.4328, -0.001]], "relaxed_in": "r²SCAN", "starting_structure": "a calculated one from the Materials Project"}, "ground_state": {"method": "r²SCAN", "program": "our DFT code", "energy_above_hull_meV_per_atom": 0, "magnetic_order": "none"}, "notes_on_the_results": {"notes": ["Aligned by the mean electrostatic potential, HSE06's valence-band top lies 0.74 eV below r²SCAN's, and its conduction-band bottom 0.40 eV above r²SCAN's, whose gap is 4.61 eV with the supercell's settings. These values leave out spin–orbit coupling, which narrows the ground state's gap by 0.10 eV. Unless it is said below, a deep level stays put while those edges move, so its depth changes by that edge's shift.", "The formation energies and levels are from single points in our DFT code with r²SCAN, at the same k-point, on the structures that VASP relaxed: the perfect cell's and the defect's at charges of +5, +4, +3, +2, +1, 0 and −1. The elements' energies are our DFT code's too, as the chemical potentials are. The structures, the spins, the orbitals that decide which states count and the relaxation that follows a capture are VASP's. So are r²SCAN's own gap and band edges above, and the energy by which the perfect crystal traps a carrier, which therefore compares only roughly with the energies here.", "At a charge of +3, it has 6 O at 1.92 to 2.25 Å. At a charge of +2, with one unpaired electron and 79% of the atoms' spin on two Ta, it has 6 O at 1.96 to 2.27 Å. At a charge of +4, with one unpaired electron and 80% of the atoms' spin on two Ta, it has 6 O at 1.91 to 2.14 Å. At a charge of +1, it has 7 O at 2.10 to 2.37 Å. At a charge of +5, it has 6 O at 1.90 to 2.01 Å.", "At a charge of +4 the defect can capture a hole from the valence-band top, which frees 3.12 eV. The atoms then move, by 4.4 amu^½ Å in mass-weighted distance, and give 1.28 eV to phonons, so the emission peaks at 1.84 eV. Of that relaxation, 0.36 eV is the correction for the cell's size, mostly for the ions' polarisation beyond it. The motion and its forces are only those within the cell. By the forces that set off that motion, the phonons' mean energy is 57 meV, and so the Huang–Rhys factor is 22. That makes the band 0.64 eV wide at half its height in the cold, and 0.71 eV at 300 K. The two states' parabolas cross 0.67 eV up, which is the classical barrier to capture without light. Any error in HSE06's gap passes into these energies. Stiff modes rule the phonons' mean energy, so the Huang–Rhys factor is a lower bound. The hole is taken from its band's edge, though by this method it first traps itself in this crystal, by 0.47 eV, which would lower the zero-phonon line by as much. In our tests in GaN, this method's emission peaks were 0.15 to 0.9 eV too low.", "Where Ta has a partly filled d or f shell, its levels are less sure, since r²SCAN misplaces such a shell. At a charge of +5 the correction for the cell's size is 3.1 eV. It takes the charge as a point, and hasn't been tested here at so high a charge, so what rests on that state is less sure than usual.", "O₂ is taken as no richer than at 1000 K and 1 bar, and all else is at 0 K. With the Fermi level less than 2.65 eV above the valence-band top its energy is below zero, so it would form until it had pushed the Fermi level back.", "The size correction reaches 3.1 eV, so the energy at a charge of +5 and +4 is less sure. The charges +4 and +2 are stable by 0.06 eV at most, which is within this method's error, so they may not all be stable. Its structure at a charge of 0 and −1 isn't described here, and may differ by bonds that are broken or made. Each charge's spin was chosen in PBEsol, at a k-point that splits degenerate levels, so a higher one may be the true one. Only its likeliest places were calculated, so a lower one may have been missed. Only the nearest neighbours are listed, so longer bonds may be left out. In such a compound of Ta, HSE06's gap may be too wide as well as too narrow, and the levels' depths err with it. The edges' error also passes into the formation energies of charged states, and of those with a shallow or localised carrier."]}, "run_times": {"this_property": ["Our DFT code, r²SCAN single point, 9 runs: from 11 s (12 atoms, 72 k-points) to 2.1 min (97 atoms, 1 k-point, spin-polarised) on 4 vCPUs (Intel Xeon), summing to 12 min.", "Our DFT code, HSE06 single point with band energies (12 atoms, 40 k-points, bands at 5 k-points): 46 s on 16 vCPUs (AMD EPYC).", "Our DFT code, r²SCAN single point with band energies (12 atoms, 126 k-points, bands at 4 k-points): 14 s on 4 vCPUs (Intel Xeon Platinum 8259CL).", "Our DFT code, r²SCAN DFPT Γ-point phonons, permittivity and Born charges with their ground state (12 atoms, 72 k-points, further k-points of its own for the field's response): 4 s on one H100 GPU.", "pydefect, finite-size charge corrections, 24 runs: 2 to 4 s each on 4 vCPUs, summing to 54 s.", "Its runs, timed or not, include those on the perfect crystal, and any on an element, but not those behind its hull of competing phases."]}}